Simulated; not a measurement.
{"formula": "In2Ga2Sn", "space_group": "C2/m", "property": "orbital make-up of the electronic states", "method": {"name": "r²SCAN, with Löwdin's projections of the states", "program": "our DFT code", "known_error": "In our tests on 61 crystals, our DFT code and VASP agreed within 0.05 eV on a centre and 1 point on a share nine times in ten, but another choice of orbitals often changes a share by 10 to 60% of itself, and typically moves a centre by 0.1 eV, or by 0.3 for an early metal's d and 0.7 for a metal's p."}, "notes": ["Our DFT code projects the states on free atoms' orbitals, made orthogonal by Löwdin's method, and our own script averages over energy, so counts and shares are approximate.", "A shell's centre is the mean energy of the middle 80% of its filled states, over all its element's atoms, and its marks are the means around their 10% and 90% points. Its count includes its share of the bonds, so a formally empty shell has one too.", "Energies are from the Fermi level, and states are counted down to −17 eV. A shell may have gaps between its marks, so its centre is a mean and needn't be a level. Weight in a distant band can pull a mark far out, and the centre too.", "Densities of states are of both spins, and are converged to about 5%, except beside narrow peaks and in dips. Those at the Fermi level are averaged over about 0.1 eV, so beside a steep edge they take in its tail.", "The rest of the states lies in shells that aren't named, such as most elements' outer s, or in no orbital, as between the atoms.", "These states are calculated without spin–orbit coupling, which would split In 5p and Sn 5p.", "The remaining notes are on the crystal's structure and ground state.", "r²SCAN puts grey tin, the reference for Sn, about 0.1 eV per atom too far below white tin, the metal (against the real difference in Mehl et al., arXiv:2010.07168). So a metal's formation energy can be about 0.1 eV too high for each Sn atom, as our fit to measured intermetallics also finds, with a wide scatter. That changes its energy above the hull only where elemental Sn is a competing phase."], "caution": "The crystal's structure or ground state is in some doubt; see the notes after the results.", "values": {"filled_shells": {"In 5s": {"electrons_per_atom": 1.3, "centre_eV": -4.49, "lower_mark_eV": -8.5, "upper_mark_eV": -1.0}, "In 5p": {"electrons_per_atom": 1.5, "centre_eV": -3.94, "lower_mark_eV": -9.0, "upper_mark_eV": -0.7}, "Ga 4s": {"electrons_per_atom": 1.2, "centre_eV": -5.95, "lower_mark_eV": -9.8, "upper_mark_eV": -1.7}, "Ga 4p": {"electrons_per_atom": 2.0, "centre_eV": -3.83, "lower_mark_eV": -8.5, "upper_mark_eV": -0.7}, "Sn 5s": {"electrons_per_atom": 1.4, "centre_eV": -7.03, "lower_mark_eV": -9.7, "upper_mark_eV": -2.5}, "Sn 5p": {"electrons_per_atom": 2.5, "centre_eV": -2.97, "lower_mark_eV": -7.1, "upper_mark_eV": -0.6}}, "states_at_the_fermi_level_per_eV_per_atom": 0.37, "mean_states_per_eV_per_atom_in_ranges_from_the_fermi_level": {"−1.5 to 0 eV": 0.41, "−0.3 to 0 eV": 0.35, "0 to 0.3 eV": 0.38, "0 to 1.5 eV": 0.42}, "shares_at_the_fermi_level_percent": {"In 5p": 28, "Ga 4p": 26, "Sn 5p": 19, "In 5s": 12, "Ga 4s": 8, "Sn 5s": 4, "the rest": 2}, "states_at_the_fermi_level_per_eV_per_atom_of_its_element": {"In 5s": 0.11, "In 5p": 0.26, "Ga 4s": 0.078, "Ga 4p": 0.24, "Sn 5s": 0.075, "Sn 5p": 0.35}}, "structure": {"cell": {"a": 12.08, "b": 4.721, "c": 9.739, "beta": 119.54}, "sites": [["In", "4i", 0.0988, 0, 0.4013], ["In", "4i", 0.3634, 0, 0.8073], ["Ga", "4i", 0.0653, 0, 0.9258], ["Ga", "4i", 0.3231, 0, 0.0853], ["Sn", "4i", 0.3561, 0, 0.3878]], "relaxed_in": "r²SCAN", "starting_structure": "a calculated one from the Alexandria database"}, "ground_state": {"method": "r²SCAN", "program": "our DFT code", "energy_above_hull_meV_per_atom": 74, "magnetic_order": "none"}, "notes_on_the_results": {"notes": ["Within 1.5 eV of the Fermi level the density of states, per eV and atom and averaged over about 0.1 eV, is highest (0.48) at −1.45 eV. Within 1.5 eV of the Fermi level it is lowest (0.34) at −0.10 eV.", "The remaining notes are on the crystal's structure and ground state.", "The crystal's relaxation moved far from the starting structure."]}, "run_times": {"this_property": ["Our DFT code, r²SCAN single point with density of states (10 atoms, 8×8×8 k-mesh, 15×15×15 k-mesh for the density of states): 89 s on 16 vCPUs (AMD EPYC)."]}}